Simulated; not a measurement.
{"formula": "ZnSnSbP", "space_group": "Cc", "property": "refractive index and optical absorption", "method": {"name": "r²SCAN+rVV10 by independent particles, moved to HSE06's gap, without excitons, local fields, phonons or spin–orbit coupling", "program": "dft", "known_error": "In our tests on 54 crystals with direct gaps over 1.2 eV, it missed the refractive index measured below the gap by 3% on average, while Abbe numbers were about a quarter too high, and absorption near the edge was often only half the measured."}, "notes": ["If p, d or f levels of Sb form a band edge, spin–orbit coupling mixes them, which can shrink the spread between polarisations.", "The remaining notes are on the crystal's structure and ground state.", "Without spin–orbit coupling, a narrow gap in r²SCAN+rVV10 of a compound of Sb, Te, Hg or Tl can be too wide as well as too narrow."], "caution": "Some of these results are doubtful; see the notes after them.", "values": {"refractive_index_at_long_wavelengths": 3.61, "electronic_permittivity": 13.0, "refractive_index_at_589_nm": 4.52, "refractive_index_at_589_nm_by_polarisation": {"at 3° from c": 4.35, "nearly perpendicular to the bc plane": 4.49, "along b": 4.81}, "birefringence_at_long_wavelengths": 0.311, "birefringence_at_589_nm": 0.459, "abbe_number": null, "onset_of_direct_absorption_at_1_per_μm_eV": 1.11, "onset_above_band_gap_eV": 0.18, "onset_of_direct_absorption_at_10_per_μm_eV": 1.85, "direct_absorption_at_589_nm_per_μm": 24, "efficiency_of_an_ideal_solar_cell_0.5_μm_thick_by_direct_absorption_percent": 26.6}, "structure": {"cell": {"a": 8.429, "b": 8.43, "c": 7.268, "beta": 125.34}, "sites": [["Zn", "4a", 0, 0.1494, 0], ["Sn", "4a", 0.0377, 0.3885, 0.5006], ["Sb", "4a", 0.1315, 0.1097, 0.7513], ["P", "4a", 0.1564, 0.3652, 0.2498]], "relaxed_in": "r²SCAN+rVV10", "starting_structure": "a calculated one from the Open Quantum Materials Database"}, "ground_state": {"method": "r²SCAN+rVV10", "program": "dft", "energy_above_hull_meV_per_atom": 24, "magnetic_order": "none"}, "notes_on_the_results": {"notes": ["Every transition is moved up by 0.34 eV, which makes the least direct gap 0.93 eV, as in HSE06. That is also its band gap.", "The transition across r²SCAN+rVV10's least direct gap, at Γ, is allowed: its Kane energy 2|p|²/m is 5.1 eV, as a mean over polarisations.", "Some polarisation reaches 1 per μm at 0.97 eV, and at 1.30 eV all of them do, a spread of 0.33 eV.", "Up to 8 eV, the mean ε₂, smoothed, has peaks of 13 at 2.4 eV and 18 at 4.5 eV.", "Light of 589 nm lies above the direct gap, so the index there is the real part of a complex one, which we haven't tested and which can change fast with the wavelength. The mean index doesn't rise from 656 nm to 486, where it is 4.64 and 3.85, so it has no Abbe number.", "Sunlight (AM1.5G) offers 51.6 mA/cm² above the band gap of 0.93 eV, of which a film 500 nm thick on a mirror, with no reflection at its front, absorbs 44.9. With only the radiative loss of a perfect absorber with that gap, a film's efficiency would be 26.6%.", "Spin–orbit coupling, which is left out, narrows the least direct gap by 0.08 eV, and may move the onsets by as much.", "The onsets share the error of HSE06's gap. In our tests on 27 semiconductors to which it gave under 1 eV, HSE06 missed the measured gap by 0.2 eV on average."]}, "run_times": {"this_property": ["HSE06 single point with band energies (8 atoms, 75 k-points, bands at 4 k-points): 1.9 min on 16 vCPUs (AMD EPYC).", "r²SCAN+rVV10 single point with independent-particle optics, 2 runs (8 atoms, 147 k-points): 41 s (1 k-point for the optics, 13 empty bands) and 17 min (39 empty bands) on 4 vCPUs (AMD EPYC).", "Together these used 1.7 vCPU-hours."]}}